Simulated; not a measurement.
{"formula": "Gd3MnAlS7", "space_group": "P6_3", "property": "a calculation that gave no result", "of": {"calculation": "a slab", "settings": {"faces": 3, "most_electrons": 3000, "hybrid_electrons": 1650, "states": true, "thickness": 12, "hybrid": true}, "face": "(1 0 -1 1)", "cut": "2 of 2"}, "method": {"name": "a slab, for the crystal as relaxed in r²SCAN", "program": "dft"}, "notes": ["The remaining notes are on the crystal's structure and ground state.", "r²SCAN can choose the wrong magnetic order, or give one to a crystal that really has none."], "caution": "The crystal's structure or ground state is in some doubt; see the notes after the results.", "structure": {"cell": {"a": 9.764, "c": 6.155}, "sites": [["Gd", "6c", 0.1512, 0.3791, 0], ["Mn", "2a", 0, 0, 0.3169], ["Al", "2b", "1/3", "2/3", 0.423], ["S", "2b", "1/3", "2/3", 0.7856], ["S", "6c", 0.1016, 0.2407, 0.582], ["S", "6c", 0.0941, 0.5732, 0.27]], "relaxed_in": "r²SCAN", "starting_structure": "a calculated one from the Materials Project"}, "ground_state": {"method": "r²SCAN", "program": "dft", "energy_above_hull_meV_per_atom": 2, "magnetic_order": "antiferromagnetic"}, "notes_on_the_results": {"notes": ["The slab of (1 0 -1 1) gave no values. A run needed more time or memory than it was given.", "The remaining notes are on the crystal's structure and ground state.", "Without a U, the gap in r²SCAN of a compound with moments on an open d shell can be several times too narrow."]}, "run_times": {"this_calculation": ["The learned potential PET-OMat, first guess at the structure, which DFT may not use (48 atoms): 14 s on 4 vCPUs (AMD EPYC).", "The learned potential PET-OMat, screening and relaxations of candidate slabs, 6 runs: from 10 s (at most 96 atoms) to 6.5 min (at most 96 atoms, 7 faces) on 16 vCPUs, summing to 20 min.", "r²SCAN relaxation in a fixed cell, 4 runs (spin-polarised, cell with vacuum): from 88 s (48 atoms, 6 k-points, 6 steps) to 7.5 min (144 atoms, 3 k-points, 6 steps) on 16 vCPUs (Intel Xeon), summing to 21 min.", "r²SCAN single point, 13 runs (spin-polarised): from 29 s (48 atoms, 4 k-points, cell with vacuum) to 17 min (240 atoms, 4 k-points, cell with vacuum) on 16 vCPUs (Intel Xeon), summing to 54 min.", "r²SCAN single point (240 atoms, 4 k-points, spin-polarised, cell with vacuum): 5.1 min on 32 vCPUs (AMD EPYC).", "r²SCAN single point with band energies, 3 runs (spin-polarised): from 40 s (48 atoms, 8 k-points, bands at 1 k-point) to 15 min (96 atoms, 12 k-points, bands at 17 k-points, cell with vacuum) on 16 vCPUs (Intel Xeon), summing to 31 min.", "HSE06 single point with band energies (48 atoms, 6 k-points, bands at 3 k-points, spin-polarised): 3.5 min on 32 vCPUs (Intel Xeon).", "HSE06 single point (96 atoms, 3 k-points, spin-polarised, cell with vacuum): 13 min on 32 vCPUs (Intel Xeon).", "HSE06 single point (48 atoms, 4 k-points, spin-polarised, cell with vacuum): 3.1 min on 16 vCPUs (Intel Xeon).", "r²SCAN single point, out of memory, 2 runs (240 atoms, 20 k-points, spin-polarised, cell with vacuum): 22 to 75 s each on 16 vCPUs (Intel Xeon).", "Together these used 46 vCPU-hours."]}}